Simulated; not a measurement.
{"formula": "KLuW2O8", "space_group": "C2/c", "property": "relaxed structure and ground state", "method": {"name": "rev-vdW-DF2", "program": "VASP 6.6.1", "in_general": "The crystal is relaxed with density functional theory in VASP, a plane-wave PAW code, using rev-vdW-DF2, a nonlocal van der Waals functional, with spin. DFT starts from a learned potential's guess (PET-MAD or PET-OMat) where that lies near the starting structure, and from the starting structure too where the guess goes far. A few collinear magnetic orders are tried wherever a moment survives, and the relaxation keeps the starting symmetry unless such an order lowers it. All this is at 0 K, for perfectly ordered crystals, without zero-point energy, spin–orbit coupling or a Hubbard U. VASP gives the energies, forces and stresses, and our own optimiser moves the atoms and the cell, with the stress corrected for the finite cutoff."}, "structure": {"cell": {"a": 10.664, "b": 10.276, "c": 7.495, "beta": 130.81}, "sites": [["K", "4e", 0, 0.2021, 0.25], ["Lu", "4e", 0, 0.7728, 0.25], ["W", "8f", 0.198, 0.5001, 0.2347], ["O", "8f", 0.0218, 0.39, 0.9675], ["O", "8f", 0.1247, 0.0852, 0.6875], ["O", "8f", 0.1921, 0.4242, 0.4465], ["O", "8f", 0.2204, 0.1586, 0.1206]], "relaxed_in": "rev-vdW-DF2", "starting_structure": "a measured one from the Crystallography Open Database", "before_relaxation": {"space_group": "C2/c", "cell": {"a": 10.591, "b": 10.245, "c": 7.5, "beta": 130.73}, "sites": [["K", "4e", 0, 0.201, 0.25], ["Lu", "4e", 0, 0.7718, 0.25], ["W", "8f", 0.1971, 0.4999, 0.2356], ["O", "8f", 0.0233, 0.3894, 0.9686], ["O", "8f", 0.1266, 0.083, 0.6891], ["O", "8f", 0.1901, 0.4232, 0.4421], ["O", "8f", 0.2212, 0.1588, 0.1218]]}}, "values": {"volume_Å3_per_atom": 12.95, "density_g_per_cm3": 7.58, "formation_energy_eV_per_atom": -2.695, "band_gap_eV": 3.47, "least_direct_gap_eV": 3.49, "magnetic_order": "none"}, "measured": ["Measured at an unlisted temperature: a = 10.591 Å, b = 10.245 Å, c = 7.500 Å and β = 130.73° (Wang et al., Crystal Growth & Design, 2005; COD 4505086). The relaxed volume is 0.8% larger. In the measured cell, the relaxed fractional coordinates put every atom within 0.03 Å of its measured place."], "notes_on_the_results": {"notes": ["Relaxed KLuW₂O₈: space group C2/c, 24 atoms in the primitive cell, 12.95 Å³ per atom, 7.58 g/cm³", "Neighbours: K has 12 O at 2.76 to 3.39 Å [2 more O at 3.85 Å]. Lu has 8 O (6 at 2.22 to 2.28 and 2 at 2.73 Å). W has 6 O at 1.80 to 2.26 Å [WO₆ octahedron, uneven bonds, angles 73 to 104°]. O1 has 2 W at 1.98 and 2.10 Å, 1 Lu at 2.24 Å and 1 K at 2.98 Å. O2 has 1 W at 1.80 Å, 1 Lu at 2.22 Å and 2 K at 2.87 and 3.39 Å. O3 has 2 W at 1.81 and 2.26 Å (134° apart) and 2 K at 2.76 and 2.81 Å. O4 has 1 W at 1.83 Å, 2 Lu at 2.28 and 2.73 Å and 1 K at 3.11 Å. The shortest W–W distance is 3.28 Å, Lu–W 3.55 Å, K–W 3.65 Å and K–Lu 3.76 Å.", "Formation energy: −2.695 eV per atom, from bcc K (space group Im-3m), hcp Lu (space group P6_3/mmc), bcc W (space group Im-3m) and O₂ molecules.", "Magnetism: no moments survive from a start with parallel spins.", "Band gap (rev-vdW-DF2): 3.47 eV, indirect, from a point near k = (0.25, 0.43, −0.18) to a point near k = (0, 0.44, 0). At their nearest, the two edges' k-points lie 0.16 Å⁻¹ apart. The least direct gap is 3.49 eV, at a point near k = (0, 0.44, 0). Here k is in the reciprocal axes of the conventional cell."]}, "run_times": {"this_calculation": ["VASP, rev-vdW-DF2 single point, 2 runs (24 atoms): 2.5 min (16 k-points, spin-polarised, light settings) and 4.0 min (4×4×4 k-mesh) on 32 vCPUs (AMD EPYC).", "The learned potential PET-OMat, finite-difference Hessian to precondition DFT's relaxation (24 atoms): 15 s on 4 vCPUs (AMD EPYC).", "VASP, rev-vdW-DF2 relaxation (24 atoms, 16 k-points, 5 steps): 6.3 min on 32 vCPUs (AMD EPYC).", "VASP, rev-vdW-DF2 single point with band energies (24 atoms, 3×3×3 k-mesh, bands at 132 k-points): 9.9 min on 32 vCPUs (AMD EPYC).", "Together these used 12 vCPU-hours."]}}